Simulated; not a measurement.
{"formula": "Ba5SnTe6", "space_group": "C2/m", "property": "point defect", "of": {"defect": "In on Sn's site"}, "method": {"name": "DD-RSH-CAM supercell at one k-point, with the atoms held where r²SCAN+rVV10 left them after a search in PBEsol, and corrected for its size", "program": "VASP 6.6.1, with our DFT code for the band gap and the permittivities, and pydefect 0.10.1 for the correction", "known_error": "Seventeen donors' levels were 0.19 eV from measured ones on average, but the six deeper than 0.1 eV were 0.4 off and the worst 1.7."}, "notes": ["Charges from +1 to −1 were calculated, in a supercell of 48 atoms whose images lie 12.9 Å apart. There, at one mean-value k-point, away from Γ, VASP relaxed nine defect structures with PBEsol, and then, with r²SCAN+rVV10, the best at each charge that the defect held. A relaxation stops, often at its first step in the second functional, once it is predicted to gain under 4 meV more in the first or 8 meV in the second, and that gain is counted. One that runs out of steps may have up to 50 meV left. The size correction (after Kumagai and Oba) uses a static permittivity of 24 to 33 by axis.", "Only the nearest neighbours are listed, so longer bonds may be left out.", "The remaining notes are on the crystal's structure and ground state.", "The gap in r²SCAN+rVV10 is typically 20 to 30% too narrow, by our tests.", "With spin–orbit coupling a gap in r²SCAN+rVV10 is usually too narrow, so it needn't be nearer the real one than the gap without."], "values": {"host_band_gap_eV": 2.55, "stable_charges": [1, -1], "further_charges_may_be_stable": true, "transition_levels": [{"charges": "+1/-1", "above_valence_band_eV": 1.09, "below_conduction_band_eV": 1.45}]}, "structure": {"cell": {"a": 8.472, "b": 14.67, "c": 8.472, "beta": 109.51}, "sites": [["Ba", "2a", 0, 0, 0], ["Ba", "4g", 0, 0.3315, 0], ["Ba", "4h", 0, 0.1661, 0.5], ["Sn", "2d", 0, 0.5, 0.5], ["Te", "4i", 0.2618, 0, 0.7429], ["Te", "8j", 0.2403, 0.34, 0.7414]], "relaxed_in": "r²SCAN+rVV10", "starting_structure": "a calculated one from the Alexandria database"}, "ground_state": {"method": "r²SCAN+rVV10", "program": "our DFT code", "energy_above_hull_meV_per_atom": 37, "magnetic_order": "none"}, "notes_on_the_results": {"notes": ["VASP then ran DD-RSH-CAM on three of the defect's structures and on the perfect cell, with the atoms held. Those are the states that were stable in r²SCAN or might become so, and the hybrid hasn't tested any other charge. The valence-band top is the perfect cell's highest level, moved by r²SCAN's step from its k-point to the true top, and the gap of 2.5 eV is DD-RSH-CAM's by our DFT code. These values leave out spin–orbit coupling, which narrows the ground state's gap by 0.13 eV. DD-RSH-CAM's share of exact exchange falls from 100% at short range to 15% at long range, which is the inverse of the crystal's electronic permittivity, and is half way between at 0.4 Å.", "As the Fermi level rises through the gap, the defect's charge goes from +1 to −1. (+1/−1) lies 1.09 eV above the valence-band top and 1.45 eV below the conduction-band bottom. It takes more than one electron at once, but there the charge 0 lies 0.03 eV higher, so near that a negative U isn't shown.", "Counting from the valence-band top, the study from r²SCAN+rVV10's energies, in HSE06's gap of 2.3 eV, has (+1/0) at 0.95 eV; (0/−1) at 0.95 eV. That puts (+1/0) 1.35 eV and (0/−1) 1.35 eV below HSE06's conduction-band bottom.", "At a charge of −1, it has 6 Te at 3.48 to 3.52 Å, where Sn had 6 Te at 3.33 Å. At a charge of +1, it has 6 Te at 3.12 to 3.16 Å, where Sn had 6 Te at 3.33 Å."]}, "run_times": {"this_property": ["Our DFT code, r²SCAN DFPT permittivity and Born charges with their ground state (12 atoms, 32 k-points, further k-points of its own for the field's response): 38 s on 16 vCPUs (AMD EPYC).", "Our DFT code, RPA@r²SCAN dielectric matrix at one q-point with its ground state (12 atoms, 1 k-point, 2,070 empty bands, 150 eV screening cutoff): 39 s on 16 vCPUs (AMD EPYC).", "Our DFT code, DD-RSH-CAM single point (12 atoms, 3×3×3 k-mesh): 4.0 min on 16 vCPUs (Intel Xeon).", "Our DFT code, DD-RSH-CAM's screened stand-in single point with band energies, 2 runs (12 atoms, 3×3×3 k-mesh): 4.1 min (bands at 1 k-point) and 4.6 min (bands at 4 k-points) on 16 vCPUs (AMD EPYC).", "Our DFT code, r²SCAN single point, 2 runs (12 atoms): 12 s (3×3×3 k-mesh) and 26 s (84 k-points) on 4 vCPUs (AMD EPYC).", "Our DFT code, r²SCAN single point with band energies, 2 runs (12 atoms, 3×3×3 k-mesh): 12 s (bands at 37 k-points) and 16 s (bands at 52 k-points) on 16 vCPUs (AMD EPYC).", "Our DFT code, r²SCAN single point with band energies (12 atoms, 3×3×3 k-mesh, bands at 10 k-points): 16 s on 4 vCPUs (AMD EPYC).", "Our DFT code, HSE06 single point with band energies, 2 runs (12 atoms, 3×3×3 k-mesh): 2.9 min (bands at 1 k-point) and 3.9 min (bands at 4 k-points) on 16 vCPUs (AMD EPYC).", "Our DFT code, r²SCAN single point with band energies (12 atoms, 36 k-points, bands at 4 k-points): 23 s on 4 vCPUs (AMD EPYC).", "Our DFT code, r²SCAN DFPT Γ-point phonons, permittivity and Born charges with their ground state (12 atoms, 32 k-points, further k-points of its own for the field's response): 67 s on 16 vCPUs (AMD EPYC).", "Our DFT code, r²SCAN DFPT Γ-point phonons with their ground state (12 atoms, 5×5×5 k-mesh): 1.8 min on 16 vCPUs (AMD EPYC).", "pydefect, finite-size charge corrections, 10 runs: 2 to 3 s each on 4 vCPUs, summing to 21 s.", "Its runs, timed or not, include those on the perfect crystal, and the semilocal search for the defect's structures."]}}